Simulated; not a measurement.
{"formula": "CsLiSO3·2H2O", "space_group": "Cm", "property": "Seebeck coefficient against doping and temperature", "of": {"carriers": "electrons"}, "method": {"name": "Boltzmann equation at a constant relaxation time, on HSE06's bands with spin–orbit coupling, as our own script fitted them to its levels and r²SCAN's", "program": "The DFT code and BoltzTraP2 26.3.1", "known_error": "In our only tests with gaps over 1 eV in r²SCAN, on three oxides and TiCoSb, whose gaps reach 2.2 eV, it fell short of all 14 measured coefficients, typically by a third."}, "notes": ["BoltzTraP2 interpolated the bands from 287 k-points that symmetry leaves distinct, and misses further points near the edges by about 1 meV.", "Each mass is that of one parabolic band with as many electrons and the same conductivity or Seebeck coefficient.", "The values without an axis are for grains of all orientations side by side. In so low a symmetry the axes are the conductivity's principal ones, which are found anew at each doping and temperature.", "While one sign of carrier conducts, the coefficient depends on how the relaxation time changes with energy, and not on its length. The second set of values has scattering in proportion to the density of states, which in doped crystals missed measurements by more, nearly always falling short, and sometimes had the wrong sign.", "The highest power factor is sought among the dopings of 10¹⁷ to 10²¹ per cm³ that give the coefficient the carriers' own sign, and leave the Fermi level within 0.5 eV of the gap.", "Doping only moves the Fermi level in the static crystal's bands, which is crude at 10²¹ per cm³. Phonon drag and polarons are left out, and whether the crystal can be so doped or so heated isn't calculated.", "The remaining notes are on the crystal's structure and ground state.", "The gap in r²SCAN is typically 20 to 30% too narrow, by our tests."], "structure": {"cell": {"a": 11.914, "b": 5.655, "c": 4.766, "beta": 108.67}, "sites": [["Cs", "2a", 0, 0, 0], ["Li", "2a", 0.3216, 0, 0.3788], ["H", "2a", 0.5413, 0, 0.4515], ["H", "2a", 0.5417, 0, 0.7859], ["H", "4b", 0.2363, 0.1347, 0.7816], ["S", "2a", 0.7405, 0, 0.2804], ["O", "2a", 0.2247, 0, 0.6454], ["O", "2a", 0.4903, 0, 0.5781], ["O", "2a", 0.6044, 0, 0.1691], ["O", "4b", 0.2763, 0.2841, 0.1341]], "relaxed_in": "r²SCAN", "starting_structure": "a measured one from the Crystallography Open Database"}, "values": {"net_doping_per_cm3": [1e+18, 1e+19, 1e+20, 1e+21], "seebeck_coefficient_microvolt_per_K": {"300 K": [-572, -375, -184, -55], "600 K": [-659, -461, -266, -101], "900 K": [-708, -510, -314, -132]}, "seebeck_coefficient_with_scattering_by_density_of_states_microvolt_per_K": {"300 K": [-530, -333, -147, -17], "600 K": [-610, -412, -218, -64], "900 K": [-664, -465, -270, -105]}, "seebeck_coefficient_by_axis_microvolt_per_K": {"best conducting": {"300 K": [-576, -378, -188, -62], "600 K": [-668, -470, -276, -111], "900 K": [-720, -522, -325, -143]}, "second": {"300 K": [-565, -367, -176, -26], "600 K": [-635, -436, -240, -54], "900 K": [-669, -470, -272, -77]}, "third": {"300 K": [-566, -368, -174, -75], "600 K": [-653, -455, -261, -112], "900 K": [-706, -507, -312, -130]}}, "conductivity_over_relaxation_time_1e18_per_ohm_m_s": {"300 K": [0.025, 0.25, 2.5, 21], "600 K": [0.023, 0.23, 2.3, 20], "900 K": [0.021, 0.21, 2.1, 19]}, "conductivity_over_relaxation_time_by_axis_1e18_per_ohm_m_s": {"best conducting": {"300 K": [0.051, 0.51, 5.0, 47], "600 K": [0.049, 0.49, 4.8, 46], "900 K": [0.047, 0.47, 4.6, 44]}, "second": {"300 K": [0.021, 0.21, 2.0, 13], "600 K": [0.017, 0.17, 1.7, 11], "900 K": [0.014, 0.13, 1.3, 9.0]}, "third": {"300 K": [0.0042, 0.042, 0.41, 2.8], "600 K": [0.0036, 0.036, 0.35, 3.0], "900 K": [0.0032, 0.032, 0.32, 2.9]}}, "fermi_level_above_the_conduction_band_bottom_eV": {"300 K": [-0.11, -0.05, 0.02, 0.18], "600 K": [-0.27, -0.15, -0.03, 0.16], "900 K": [-0.46, -0.28, -0.1, 0.14]}, "conductivity_mass_in_electron_masses": {"300 K": [1.1, 1.1, 1.1, 1.3], "600 K": [1.2, 1.2, 1.2, 1.4], "900 K": [1.3, 1.3, 1.4, 1.5]}, "seebeck_mass_in_electron_masses": {"300 K": [1.8, 1.8, 1.8, 1.9], "600 K": [1.8, 1.8, 1.8, 1.8], "900 K": [1.8, 1.8, 1.8, 1.7]}, "highest_power_factor_over_relaxation_time_1e10_W_per_m_K2_s": {"300 K": 8.8, "600 K": 22, "900 K": 34}, "doping_at_that_power_factor_per_cm3": {"300 K": 2e+20, "600 K": 5e+20, "900 K": 7e+20}, "seebeck_coefficient_at_that_power_factor_microvolt_per_K": {"300 K": -145, "600 K": -146, "900 K": -162}, "gap_of_these_bands_eV": 5.9}, "ground_state": {"method": "r²SCAN", "program": "dft", "energy_above_hull_meV_per_atom": 45, "magnetic_order": "none"}, "notes_on_the_results": {"notes": ["The bands are r²SCAN's, corrected by a fit to HSE06's own levels at 61 k-points. Near the edges the fit misses a point that is left out of it by about 1 meV, on average.", "The bands have a gap of 5.90 eV, against a gap of 5.01 eV in r²SCAN with spin–orbit coupling.", "Within 0.3 eV of their bottom, the conduction bands have minima at Γ (one valley)."]}, "run_times": {"this_property": ["r²SCAN+SOC single point with band energies, 6 runs (12 atoms, 60 k-points): from 8 s (bands at 13 k-points) to 33 s (bands at 212 k-points) on 16 vCPUs (AMD EPYC), summing to 95 s.", "Gaussian-process model of a hybrid's correction to the bands, 3 runs: 1 to 2 s each on 4 vCPUs (AMD EPYC), summing to 4 s.", "HSE06+SOC single point with band energies, 2 runs (12 atoms, 32 k-points, light settings): 72 s (bands at 20 k-points) and 1.8 min (bands at 28 k-points) on 16 vCPUs (AMD EPYC).", "BoltzTraP2, band interpolation and Boltzmann transport (12 atoms, 8 bands, 287 irreducible k-points): 7 s on 4 vCPUs (AMD EPYC).", "BoltzTraP2, band interpolation and search for valleys (12 atoms, 8 bands, 287 irreducible k-points): 3 s on 4 vCPUs (AMD EPYC).", "Together these used 74 vCPU-minutes."]}}